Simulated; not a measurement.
{"formula": "Cs2PaMo3O12", "space_group": "R-3m", "property": "magnetic ground state among collinear orders", "method": {"name": "r²SCAN", "program": "dft", "known_error": "On oxides and halides that come out as metals without a U in our tests, it told rightly whether a magnet has a net moment or is an antiferromagnet in 25 of 44, and gave moments to 32 of 38 that have no magnetic order. Its competing phases and elements may have used any of our builds. Put on one zero, their energies agreed within 0.13 meV per atom in nine of ten, but about one magnetic run in fifty ended in another state."}, "notes": ["The moments are spins alone, and a site's is that within a sphere whose radius is about 0.4 of its atom's shortest bond.", "The values with spin–orbit coupling rest on a further run, with no atom moved and the spins started along c. All the others leave it out.", "The polarisation is averaged over about 0.1 eV.", "Few compounds of Pa have been made, so a missing competing phase is likelier than usual.", "Without a U, r²SCAN can turn an insulating oxide or halide with moments into a metal.", "r²SCAN can give a metal moments that are too large, or that the real one lacks, and can choose the wrong order."], "caution": "Some of these results are doubtful; see the notes after them.", "structure": {"cell": {"a": 7.343, "c": 18.945}, "sites": [["Cs", "6c", 0, 0, 0.3824], ["Pa", "3a", 0, 0, 0], ["Mo", "9d", 0.5, 0, 0.5], ["O", "18h", 0.122, 0.878, 0.179], ["O", "18h", 0.1383, 0.8617, 0.933]], "relaxed_in": "r²SCAN", "starting_structure": "a calculated one from the Alexandria database"}, "values": {"magnetic_order": "ferromagnetic", "kind_of_order_is_decided_in_this_method": false, "net_moment_μB_per_formula_unit": 0.99, "magnetisation_T": 0.039, "site_moments_μB": {"Pa": 0.06, "Mo": 0.18}, "spin_polarisation_at_fermi_level_percent": 85, "with_spin_orbit": {"sizes_of_spin_moments_μB": {"Mo": 0.17}, "net_spin_moment_μB_per_formula_unit": 0.94}, "without_it_on_the_same_k_points": {"sizes_of_spin_moments_μB": {"Mo": 0.18}, "net_spin_moment_μB_per_formula_unit": 0.99}, "list_of_orders": [{"order": "parallel spins", "energy_meV_per_magnetic_atom": 0}, {"order": "no moments", "energy_meV_per_magnetic_atom": 3.5}]}, "ground_state": {"method": "r²SCAN", "program": "dft", "energy_above_hull_meV_per_atom": 58}, "notes_on_the_results": {"notes": ["By their coarse meshes of k-points, the list's energies can be several meV off.", "The magnetic order is undecided, since a rougher run with opposed spins, which are slight within the atomic spheres, ended near or below parallel spins and wasn't followed up. The values are for the lowest of the other states. The pairs that O bridges at over 140° are Mo–O–Mo at 3.67 Å (147°).", "No state is clearly lower than this one, of those found from seven collinear starts. The list's distances and energies, per Mo, are from rougher runs with fewer k-points, on the structure relaxed from parallel spins. With the two compared states relaxed and with the full k-points, the best other state lies 5.7 meV per Mo higher. One rougher run, whose opposed spins are slight within the atomic spheres, ended 0.7 meV per Mo above parallel spins, and isn't counted among the other states. So parallel spins may lead by less or not at all.", "The ground state's Fermi level lies about 0.3 eV above a gap of about 1.6 eV, with 1 electron between them for every 18 atoms. The minority spin has a gap of 1.96 eV, with the Fermi level within 0.05 eV of its upper edge."]}}